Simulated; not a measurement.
{"material": "amorphous La₇₃Y₁₈Al₉ oxide", "nominal_atomic_percent": {"Al": 3.6, "La": 29.2, "O": 60.0, "Y": 7.2}, "how_its_cells_were_made": "The learned potential PET-MAD-S 1.6 cooled 6 melts of about 100 atoms (starting temperature 3500 to 4100 K) at 77 to 90 K/ps, with its pressure corrected to DFT's, to 45% of their starting temperature, and then to 300 K in a few ps. VASP, in r²SCAN+rVV10 without spin, then relaxed each glass's atoms and volume at 0 K. Springs kept the hot anions from pairing. So fast a quench leaves more disorder than a real glass has, and the composition may really crystallise or unmix.", "cell": "Number 2 of 6. One cell's values scatter about the glass's.", "atoms_in_the_cell": {"Al": 3, "La": 29, "O": 60, "Y": 8}, "structure": {"method": "A learned potential's quench, last relaxed in r²SCAN+rVV10 by our DFT code.", "cubic_cell_side_angstrom": 11.843, "positions_angstrom": {"Al": [[6.84, 3.41, 2.05], [9.25, 1.05, 9.43], [9.13, 5.39, 7.17]], "La": [[9.48, 8.44, 7.88], [2.88, 6.27, 5.04], [10.76, 4.09, 9.98], [3.49, 0.26, 6.49], [1.24, 9.19, 2.17], [10.89, 9.84, 11.16], [3.07, 10.26, 11.2], [3.62, 0.47, 2.5], [5.3, 6.47, 1.71], [6.22, 9.87, 1.6], [6.85, 8.6, 10.32], [7.15, 6.42, 4.67], [5.02, 1.07, 9.94], [0.79, 0.33, 8.69], [0.81, 4.68, 1.23], [0.73, 6.36, 7.67], [4.06, 3.34, 0.58], [1.0, 3.1, 6.07], [9.57, 3.51, 3.72], [7.26, 4.19, 10.53], [2.62, 6.59, 10.79], [3.91, 8.77, 7.89], [10.05, 0.46, 6.3], [7.14, 0.73, 3.96], [9.37, 6.82, 1.01], [5.77, 5.82, 7.75], [4.24, 9.18, 4.38], [9.4, 9.72, 3.51], [4.73, 3.32, 4.74]], "O": [[6.22, 2.17, 11.58], [9.46, 11.65, 10.7], [10.38, 6.08, 8.23], [0.89, 4.04, 8.19], [10.71, 9.02, 1.53], [0.9, 11.41, 10.86], [6.33, 11.09, 11.49], [8.01, 0.72, 8.17], [7.96, 6.69, 6.91], [11.0, 10.41, 7.79], [4.88, 10.2, 6.19], [7.46, 4.65, 3.15], [5.99, 8.12, 3.3], [3.17, 6.17, 8.49], [7.22, 7.83, 0.75], [6.38, 4.37, 5.99], [2.21, 10.38, 7.9], [5.51, 3.34, 8.71], [3.0, 4.07, 10.65], [5.01, 11.13, 8.64], [4.61, 5.43, 3.67], [9.19, 5.15, 11.42], [0.43, 5.76, 11.06], [11.29, 2.12, 4.51], [5.34, 11.16, 3.46], [7.28, 9.18, 8.14], [3.39, 0.88, 11.83], [8.41, 4.17, 8.2], [1.25, 7.38, 3.54], [3.2, 5.75, 1.0], [8.15, 2.23, 2.07], [2.28, 10.55, 4.51], [2.82, 1.61, 4.53], [6.38, 6.37, 9.85], [4.91, 7.28, 6.06], [3.17, 4.14, 6.23], [9.12, 7.48, 3.61], [4.24, 8.5, 10.31], [8.06, 11.19, 2.16], [8.5, 2.05, 5.38], [8.25, 10.93, 5.4], [2.16, 2.73, 1.78], [5.74, 1.27, 6.03], [10.63, 1.57, 8.45], [9.35, 8.43, 10.29], [9.65, 5.07, 5.49], [3.66, 9.85, 1.64], [1.46, 8.72, 11.7], [2.89, 1.59, 8.4], [8.78, 2.35, 10.5], [11.19, 10.71, 4.55], [0.84, 0.54, 6.34], [1.22, 11.69, 2.0], [11.17, 7.98, 6.17], [2.17, 8.04, 6.43], [11.76, 2.96, 11.78], [10.81, 5.28, 2.56], [0.72, 5.35, 5.56], [6.17, 4.54, 0.86], [5.48, 2.36, 2.65]], "Y": [[7.93, 0.83, 0.25], [7.19, 2.66, 7.14], [0.81, 0.45, 4.07], [1.17, 1.3, 0.37], [6.71, 10.98, 7.17], [3.15, 3.8, 8.56], [0.73, 9.73, 6.2], [11.09, 6.58, 4.42]]}}, "density": {"method": "The volume that VASP's r²SCAN+rVV10 gave after the learned potential's quench.", "known_error": "It was 4% from the measured density (root mean square) in 45 oxide glasses and dense films.", "g_per_cm3": 5.78}, "thermal_conductivity": {"method": "Calculated by the harmonic theory of Allen and Feldman, in r²SCAN+rVV10 without spin, by our plane-wave PAW DFT code. That relaxed the cell's atoms again at its volume, to 0.003 eV/Å, and found its force constants by perturbation theory, at 500 eV and Γ. They were interpolated to 4×4×4 wavevectors, with the long-ranged forces of the Born charges. A mode's diffusivity sums its couplings to the others by the heat flux, and we gave that sum's delta function a Gaussian's standard deviation of 0.84 meV, which is four spacings of the lower half of the modes. The modes have Bose–Einstein statistics, and the structure is frozen at every temperature. Anharmonicity, the long free paths of sound waves, any electrons' heat and a film's interfaces are left out.", "known_error": "It usually reads low, and it failed its check on films. For about 55 bulk oxide glasses at room temperature, it gave a median 0.8 of the measured value, and 0.65 to 1.1 for eight in ten. About a quarter of those were measured as diffusivities, which we multiplied by our own heat capacities. For 19 oxide and nitride films the median was 0.8 too, but that range was 0.5 to 1.6, and it predicted the changes between one laboratory's films no better than assuming none. In–Zn and In–Ga–Zn oxides read 0.45 to 0.75, and no oxide of Hf or Zr could be checked. Other temperatures are nearly unchecked, and the cold values can be much lower still, as Si₃N₄'s was at 100 K.", "cautions": ["Some of these results are doubtful; see the notes after them."], "at_300_k_w_per_m_k": 0.716, "along_x_y_and_z_at_300_k_w_per_m_k": [0.719, 0.742, 0.686], "by_temperature_w_per_m_k": {"100 K": 0.426, "150 K": 0.554, "200 K": 0.633, "250 K": 0.683, "300 K": 0.716, "400 K": 0.753, "500 K": 0.772, "600 K": 0.783}, "notes_on_the_results": {"cautions": ["In this cell, some interpolated modes away from Γ are imaginary, and are left out."]}}, "dielectric_response": {"method": "Perturbation theory in r²SCAN+rVV10 by our DFT code, on a shifted 2×2×2 mesh, with the ions' part from the harmonic modes at Γ. One soft mode can dominate that part in a cell.", "known_error": "These weren't themselves checked against measurements. In 356 oxide cells both constants were a median 2% above those of a method in VASP, whose static constant erred by about 25% against measured oxides. That one was 1.6 to 1.8 times too high for five of nine films with much La or Zr, and only 0.4 to 0.6 of the four highest measured constants, those of Nb₂O₅, SrTa₂O₆, LaLuO₃ and a bismuth borate.", "electronic_dielectric_constant": 4.1, "static_dielectric_constant": 28.3, "mean_born_charges_e": {"Al": 2.68, "La": 4.01, "O": -2.56, "Y": 3.7}}, "run_times": ["r²SCAN+rVV10 relaxation, perturbation theory with a field and Allen–Feldman sums in our DFT code (100 atoms): 773 s on 16 vCPUs (AMD EPYC)."]}